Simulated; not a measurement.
{"formula": "K2ZrO3", "space_group": "Pnma", "property": "orbital make-up of the electronic states", "method": {"name": "r²SCAN, with Löwdin's projections of the states", "program": "our DFT code", "known_error": "In our tests on 61 crystals, our DFT code and VASP agreed within 0.05 eV on a centre and 1 point on a share nine times in ten, but another choice of orbitals often changes a share by 10 to 60% of itself, and typically moves a centre by 0.1 eV, or by 0.3 for an early metal's d and 0.7 for a metal's p."}, "notes": ["Our DFT code projects the states on free atoms' orbitals, made orthogonal by Löwdin's method, and our own script averages over energy, so counts and shares are approximate.", "A shell's centre is the mean energy of the middle 80% of its filled states, over all its element's atoms, and its marks are the means around their 10% and 90% points. Its count includes its share of the bonds, so a formally empty shell has one too.", "What a shell has below the lowest energy that is counted, as in the 2s bands of N, O and F, is left out, so its count can be short.", "Energies are from the valence-band top, and states are counted down to −12 eV, or −17 for K 3p. A shell may have gaps between its marks, so its centre is a mean and needn't be a level. Weight in a distant band can pull a mark far out, and the centre too.", "The shares of the highest filled and the lowest empty state are means over any states that are degenerate with them. Those within 0.3 eV can differ, since a flatter band nearby can outweigh that state.", "The remaining notes are on the crystal's structure and ground state.", "The gap in r²SCAN is typically 20 to 30% too narrow, by our tests."], "caution": "Some of these results are doubtful; see the notes after them.", "structure": {"cell": {"a": 5.882, "b": 10.449, "c": 6.955}, "sites": [["K", "8d", 0.2337, 0.0857, 0.1135], ["Zr", "4c", 0.2774, 0.25, 0.6585], ["O", "4c", 0.3419, 0.25, 0.3899], ["O", "8d", 0.0149, 0.1214, 0.7293]], "relaxed_in": "r²SCAN", "starting_structure": "a measured one from the Crystallography Open Database"}, "values": {"filled_shells": {"K 3p": {"electrons_per_atom": 6.0, "centre_eV": -12.02, "lower_mark_eV": -12.2, "upper_mark_eV": -11.8}, "Zr 4d": {"electrons_per_atom": 1.9, "centre_eV": -2.05, "lower_mark_eV": -2.7, "upper_mark_eV": -1.1}, "O 2p": {"electrons_per_atom": 5.0, "centre_eV": -1.2, "lower_mark_eV": -2.5, "upper_mark_eV": -0.3}}, "shares_within_0.3_eV_of_the_valence_band_top_percent": {"O 2p": 96, "the rest": 3}, "shares_within_0.3_eV_of_the_conduction_band_bottom_percent": {"Zr 4d": 7, "O 2p": 2, "the rest": 91}, "shares_of_the_highest_filled_state_percent": {"O 2p": 97, "the rest": 3}, "shares_of_the_lowest_empty_state_percent": {"Zr 4d": 5, "O 2p": 1, "the rest": 94}}, "ground_state": {"method": "r²SCAN", "program": "our DFT code", "energy_above_hull_meV_per_atom": 0, "magnetic_order": "none"}, "notes_on_the_results": {"notes": ["The highest energy at which K 3p holds most of the states is −11.79 eV, and the next band begins 8.95 eV above that.", "The rest of the states lies in shells that aren't named, such as most elements' outer s, or in no orbital, as between the atoms. At the conduction-band bottom it is so large that the named shells are a poor description. Most metals' empty p shells aren't projected on, so their neighbours' counts and shares take in part of that weight."]}, "run_times": {"this_property": ["Our DFT code, r²SCAN single point with density of states (24 atoms, 60 k-points, 480-point k-mesh for the density of states): 32 s on 16 vCPUs (AMD EPYC)."]}}